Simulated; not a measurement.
{"formula": "TlPdF3", "space_group": "Pm-3m", "property": "refractive index and optical absorption", "method": {"name": "r²SCAN by independent particles, moved to HSE06's gap, without excitons, local fields, phonons or spin–orbit coupling", "program": "dft", "known_error": "We have no test on magnets, and in our tests on 54 other crystals with direct gaps over 1.2 eV, it missed the refractive index measured below the gap by 3% on average."}, "notes": ["In a magnet one shift for all transitions is crude, and those within an ion's own shell, which colour many such crystals, are missing. With Tl, spin–orbit coupling could lower the edge by anything from almost nothing to about 1.2 eV, and no value from this spectrum is corrected for that. If p, d or f levels of Tl form a band edge, spin–orbit coupling mixes them, which can brighten a weak or forbidden transition, though not one that parity forbids.", "Spin–orbit coupling, which is left out, may change the gap and this spectrum.", "The onsets share the error of HSE06's gap. In our one test on a magnet of a 4d or 5d metal HSE06's gap was about 2 eV wider than the measured one, and in 44 magnetic insulators of 3d metals it missed by 0.7 eV on average.", "The remaining notes are on the crystal's structure and ground state.", "r²SCAN can choose the wrong magnetic order, or give one to a crystal that really has none."], "caution": "The crystal's structure or ground state is in some doubt; see the notes after the results.", "structure": {"cell": {"a": 4.3}, "sites": [["Tl", "1a", 0, 0, 0], ["Pd", "1b", 0.5, 0.5, 0.5], ["F", "3c", 0, 0.5, 0.5]], "relaxed_in": "r²SCAN", "starting_structure": "a calculated one from the Materials Project"}, "values": {"refractive_index_at_long_wavelengths": 2.08, "electronic_permittivity": 4.31, "refractive_index_at_589_nm": 2.2, "abbe_number": 10, "onset_of_direct_absorption_at_1_per_μm_eV": 3.82, "onset_above_band_gap_eV": 0.37, "onset_of_direct_absorption_at_10_per_μm_eV": 3.84, "direct_absorption_at_589_nm_per_μm": 0, "efficiency_of_an_ideal_solar_cell_0.5_μm_thick_by_direct_absorption_percent": 0.2}, "ground_state": {"method": "r²SCAN", "program": "dft", "energy_above_hull_meV_per_atom": 0, "magnetic_order": "antiferromagnetic"}, "notes_on_the_results": {"notes": ["Every transition is moved up by 1.67 eV, which makes the least direct gap 3.59 eV, as in HSE06. The band gap in HSE06 is 3.45 eV, and without phonons nothing is absorbed between the two.", "The transition across r²SCAN's least direct gap is forbidden or nearly so: its Kane energy 2|p|²/m is under 0.01 eV. The first transition at that point whose mean Kane energy is 1 eV or more lies 2.91 eV higher.", "Up to 11 eV, the mean ε₂, smoothed by 0.1 eV, has peaks of 15 at 4.0 eV, 4.9 at 8.2 eV and 4.8 at 10.3 eV.", "The remaining notes are on the crystal's structure and ground state.", "Without a U, the gap in r²SCAN of a compound with moments on an open d shell can be several times too narrow."]}, "run_times": {"this_property": ["HSE06 single point with band energies (10 atoms, 4×4×4 k-mesh, bands at 1 k-point, spin-polarised): 9 s on 16 vCPUs (AMD EPYC).", "r²SCAN single point with independent-particle optics (10 atoms, 6×6×6 k-mesh, 96 bands, k·p interpolation between the k-points, spin-polarised): 61 s on 4 vCPUs (Intel Xeon).", "r²SCAN single point with independent-particle optics (10 atoms, 6×6×6 k-mesh, 1 k-point for the optics, 26 empty bands, spin-polarised): 37 s on 4 vCPUs (Intel Xeon).", "Together these used 8.9 vCPU-minutes."]}}